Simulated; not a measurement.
{"material": "amorphous Al₄₂B₂₉Ca₁₇Si₁₂ oxide", "family": "silicate glasses and oxynitrides", "design": {"base": "Al", "second": "B", "second_percent": 29, "third": "Si", "third_percent": 12, "fourth": "Ca", "fourth_percent": 17, "nitrogen": 0}, "nominal_atomic_percent": {"Al": 16.97, "B": 11.72, "Ca": 6.87, "O": 59.6, "Si": 4.85}, "method": "One cell of this glass, which learned potentials quenched from the melt and DFT then relaxed. One cell's values scatter about the glass's. Springs kept the hot anions from pairing. So fast a quench leaves more disorder than a real glass has, and the composition may really crystallise or unmix. VASP then calculated the cells in r²SCAN+rVV10 at one k-point, without spin. A cell counts as relaxed if no force is over 0.15 eV/Å. A learned potential proposes how the ions follow a strain or a field, and directions in which it slides are pinned. That can leave one cell's modulus a fifth too high. The moduli are Voigt's averages, an upper bound. Neighbours are counted within 1.32 times the cation's usual distance to its three nearest anions, and their means are over the cations. The mean bond length averages each kind of bond's median. The formation energy is from the elements' crystals and molecules, whose runs had their own cutoff and k-meshes, with no correction. The electrons' responses are plain r²SCAN's. The spectrum is of independent electrons on a finer mesh, with the empty bands raised by HSE06's shift. Tauc's line is fitted where α is 30,000 to 200,000 per cm, and no gap is given where it ends well below the cells' lowest transitions. The index is at 633 nm, from ε∞ in a finite field, with that spectrum's dispersion.", "check_against_measurements": {"summary": "Against measurements on dense films and bulk glasses of oxides and oxynitrides, this method's mean error, and its root-mean-square error in a change, were: density 1% low and 5% (45 cases); Young's modulus 18% low and 21% (29 cases); index 1% high and 3% (34 cases); dielectric constant κ 3% low and 37% (76 cases); Tauc gap 13% low and 23% (31 cases, and 1 with no value). Over amorphous materials of all sorts, they were 1% high and 2% for 50 bond lengths, and 1% high and 13% for 53 coordination numbers. No formation energy or thermal conductivity was compared.", "properties": {"density": {"bar": "met", "least_change_taken_as_resolved": "12%"}, "Young's modulus": {"bar": "missed, with an error in a change of 21% (23% among films), against a bar of 11% and 64% for predicting no change", "least_change_taken_as_resolved": "26%"}, "refractive index": {"bar": "missed, with an error in a change of 4.1% among films, against a bar of 3.5% and 19% for predicting no change", "least_change_taken_as_resolved": "7%"}, "dielectric constant κ": {"bar": "missed, with an error in a change of 37% (45% among films), against a bar of 15% and 90% for predicting no change", "least_change_taken_as_resolved": "45%"}, "Tauc gap": {"bar": "missed, with an error in a change of 23%, against a bar of 9% and 39% for predicting no change", "least_change_taken_as_resolved": "26%"}, "mean bond length": {"bar": "missed, with an error in a change of 2.7% among films, against a bar of 2% and 22% for predicting no change", "least_change_taken_as_resolved": "4%"}, "mean coordination number": {"bar": "missed, with an error in a change of 13% (15% among films), against a bar of 10% and 69% for predicting no change", "least_change_taken_as_resolved": "17%"}}}, "atoms_in_the_cell": {"Al": 18, "B": 12, "Ca": 7, "O": 62, "Si": 5}, "density_g_per_cm3": 2.636, "youngs_modulus_gpa": 87.211, "mean_coordination": 4.381, "mean_bond_length_angstrom": 1.854, "formation_energy_ev_per_atom": -3.048, "static_dielectric_constant": 6.496, "refractive_index": 1.592, "tauc_gap_ev": 6.502, "bulk_modulus_gpa": 68.481, "shear_modulus_gpa": 33.862, "electronic_dielectric_constant": 2.501, "hse06_gap_between_levels_at_gamma_ev": 5.916, "failures": [], "structure_from_the_learned_potential": {"cubic_cell_side_angstrom": 10.893, "positions_angstrom": {"Al": [[5.023, 10.468, 6.713], [5.446, 9.703, 9.748], [0.894, 5.209, 2.907], [5.306, 1.334, 2.848], [5.261, 6.633, 9.33], [7.029, 3.512, 4.796], [1.523, 1.343, 7.393], [4.206, 2.17, 7.941], [3.236, 2.241, 10.372], [1.813, 4.656, 0.44], [10.732, 6.956, 7.411], [9.812, 4.962, 4.939], [9.353, 1.916, 6.679], [2.052, 2.017, 2.201], [7.134, 7.19, 0.459], [9.18, 7.958, 5.374], [1.966, 7.443, 1.659], [0.547, 3.159, 5.68]], "B": [[2.324, 6.652, 8.791], [0.42, 9.408, 0.191], [3.76, 8.498, 5.057], [8.236, 1.994, 9.259], [4.678, 6.866, 0.992], [8.86, 7.682, 9.466], [5.647, 4.526, 7.307], [3.26, 6.307, 3.933], [9.015, 9.046, 0.638], [7.991, 1.037, 4.11], [7.866, 10.301, 6.422], [0.582, 4.927, 9.287]], "Ca": [[4.668, 4.142, 1.951], [3.858, 3.112, 5.053], [6.677, 9.171, 3.511], [0.121, 1.674, 10.384], [8.374, 4.84, 8.033], [9.895, 10.263, 8.476], [2.478, 9.37, 9.182]], "O": [[4.5, 9.899, 8.282], [10.645, 5.36, 8.329], [8.253, 2.54, 7.997], [4.976, 10.466, 2.414], [0.564, 10.326, 10.081], [3.351, 3.863, 0.053], [1.475, 7.394, 8.02], [1.301, 8.387, 0.244], [4.39, 1.201, 6.537], [6.006, 5.514, 8.209], [0.644, 4.47, 4.567], [2.607, 1.78, 8.736], [0.955, 5.995, 1.255], [8.096, 4.815, 4.185], [7.923, 8.625, 1.301], [4.759, 9.383, 5.325], [0.551, 1.28, 2.702], [9.623, 6.342, 6.045], [1.838, 5.558, 9.484], [5.543, 6.109, 0.191], [7.524, 6.023, 1.808], [10.222, 9.48, 1.112], [1.607, 3.761, 2.062], [8.354, 7.48, 3.882], [4.486, 3.819, 7.408], [5.777, 3.0, 3.731], [9.013, 0.13, 6.592], [3.602, 7.05, 8.979], [7.321, 2.609, 10.142], [6.169, 8.089, 9.788], [8.09, 2.095, 5.02], [1.43, 10.473, 7.053], [6.72, 10.705, 6.954], [10.793, 8.448, 6.142], [2.47, 8.668, 5.489], [2.196, 1.43, 0.561], [8.992, 8.894, 10.13], [10.707, 1.643, 5.21], [9.015, 1.02, 9.722], [9.108, 0.358, 3.654], [0.569, 10.186, 4.431], [3.572, 1.93, 3.072], [3.426, 6.461, 1.13], [5.232, 7.996, 1.584], [10.033, 5.714, 3.179], [10.8, 1.711, 7.85], [9.39, 7.763, 8.218], [8.286, 6.604, 10.04], [1.985, 6.605, 3.423], [6.801, 0.589, 3.662], [4.045, 9.672, 10.877], [5.618, 2.035, 1.208], [4.859, 1.964, 9.617], [6.566, 4.254, 6.327], [6.452, 0.067, 10.384], [9.807, 3.714, 6.236], [2.811, 8.899, 2.262], [4.084, 7.32, 4.432], [2.042, 2.623, 6.296], [0.453, 3.957, 10.228], [7.946, 9.126, 5.698], [3.745, 5.061, 3.882]], "Si": [[10.694, 0.639, 3.942], [8.436, 6.065, 3.088], [1.133, 9.492, 5.771], [4.151, 9.393, 1.579], [6.144, 1.61, 10.637]]}}, "structure_relaxed_by_dft": {"cubic_cell_side_angstrom": 10.851, "positions_angstrom": {"Al": [[5.089, 10.451, 6.708], [5.424, 9.67, 9.69], [0.913, 5.137, 3.007], [5.254, 1.303, 2.851], [5.244, 6.604, 9.287], [6.98, 3.502, 4.759], [1.545, 1.359, 7.36], [4.221, 2.194, 7.888], [3.223, 2.231, 10.328], [1.77, 4.583, 0.493], [10.705, 6.881, 7.361], [9.752, 4.937, 4.922], [9.185, 1.948, 6.538], [2.082, 1.959, 2.245], [7.111, 7.164, 0.426], [9.168, 7.919, 5.311], [1.913, 7.383, 1.651], [0.471, 3.119, 5.874]], "B": [[2.307, 6.563, 8.774], [0.413, 9.383, 0.217], [3.785, 8.531, 5.046], [8.274, 2.009, 9.223], [4.63, 6.85, 0.979], [8.873, 7.684, 9.425], [5.593, 4.54, 7.265], [3.286, 6.317, 3.897], [8.97, 9.047, 0.647], [7.899, 0.99, 4.083], [7.9, 10.231, 6.416], [0.561, 4.813, 9.273]], "Ca": [[4.831, 4.176, 1.872], [3.846, 3.159, 5.005], [6.618, 9.092, 3.484], [10.838, 1.542, 0.176], [8.333, 4.813, 7.925], [9.933, 10.267, 8.461], [2.46, 9.298, 9.141]], "O": [[4.462, 9.874, 8.237], [10.606, 5.263, 8.283], [8.149, 2.492, 7.948], [4.918, 10.416, 2.391], [0.607, 10.339, 10.109], [3.329, 3.828, 0.132], [1.48, 7.3, 7.971], [1.213, 8.295, 0.232], [4.543, 1.245, 6.501], [6.005, 5.509, 8.169], [0.657, 4.501, 4.742], [2.634, 1.781, 8.678], [0.936, 5.909, 1.321], [8.012, 4.803, 4.138], [7.874, 8.598, 1.286], [4.818, 9.378, 5.316], [0.5, 1.172, 2.511], [9.537, 6.321, 6.031], [1.811, 5.477, 9.485], [5.514, 6.081, 0.189], [7.498, 5.974, 1.754], [10.166, 9.512, 1.145], [1.532, 3.667, 2.134], [8.366, 7.441, 3.811], [4.414, 3.868, 7.397], [5.766, 2.98, 3.661], [9.041, 0.138, 6.548], [3.581, 6.985, 8.967], [7.376, 2.572, 10.172], [6.146, 8.059, 9.753], [7.962, 2.029, 5.023], [1.314, 10.44, 7.1], [6.783, 10.555, 7.064], [10.792, 8.375, 6.046], [2.506, 8.774, 5.474], [2.266, 1.385, 0.602], [8.987, 8.904, 10.095], [10.557, 1.834, 4.94], [9.176, 1.121, 9.653], [9.019, 0.359, 3.564], [0.557, 10.255, 4.445], [3.54, 1.838, 3.16], [3.378, 6.454, 1.092], [5.185, 7.965, 1.592], [9.997, 5.602, 3.172], [10.804, 2.012, 7.446], [9.439, 7.774, 8.192], [8.286, 6.603, 9.985], [1.98, 6.58, 3.449], [6.708, 0.529, 3.669], [4.021, 9.615, 10.813], [5.588, 2.004, 1.203], [4.872, 2.007, 9.571], [6.48, 4.24, 6.267], [6.455, 0.067, 10.31], [9.557, 3.736, 6.172], [2.737, 8.862, 2.229], [4.085, 7.346, 4.413], [2.088, 2.513, 6.157], [0.438, 3.843, 10.229], [7.959, 9.106, 5.617], [3.819, 5.09, 3.765]], "Si": [[10.605, 0.683, 3.844], [8.409, 6.01, 3.042], [1.113, 9.497, 5.752], [4.091, 9.349, 1.562], [6.138, 1.607, 10.59]]}}, "run_times": ["melt and quench on the learned potential PET-MAD-S 1.6 (with VASP's single points, to correct its pressure), 6 runs (99 to 104 atoms): 5,958 to 11,538 s each on 4 vCPUs (AMD EPYC, Intel Xeon).", "r²SCAN+rVV10 relaxation in VASP, 6 runs (99 to 104 atoms): 247 to 990 s each on 16 vCPUs (AMD EPYC, Intel Xeon).", "r²SCAN response to a field in VASP, 4 runs (99 to 104 atoms): 798 to 1,669 s each on 16 vCPUs (AMD EPYC).", "r²SCAN+rVV10 force constants in VASP, 4 runs (99 to 104 atoms): 513 to 739 s each on 16 vCPUs (AMD EPYC).", "r²SCAN+rVV10 elastic constants in VASP, 6 runs (99 to 104 atoms): 705 to 1,365 s each on 16 vCPUs (AMD EPYC).", "HSE06 levels in VASP, 4 runs (99 to 104 atoms): 156 to 180 s each on 16 vCPUs (AMD EPYC).", "r²SCAN optical spectrum in VASP, 4 runs (99 to 104 atoms): 411 to 1,553 s each on 16 vCPUs (AMD EPYC)."]}